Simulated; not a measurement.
{"formula": "La(SO4)Cl", "space_group": "P2_1/c", "property": "surface energy and band edges", "of": {"face": "(1 1 -2)", "termination": "O, with O at 0.46 Å beneath it as cut"}, "method": {"name": "r²SCAN on a slab, with HSE06 for the band edges that are marked so", "program": "dft", "known_error": "In our tests on ten faces, ionisation energies were on average 0.4 eV off in HSE06 and 0.8 in r²SCAN, and up to 1.1 and 1.7 too low (MgO), and seven faces' affinities 0.3 and 0.4 eV off on average, and up to 0.9 and 1.2; the surface energy is untested."}, "notes": ["The band edges are the crystal's own, and leave out the face's states in the gap.", "The cut isn't flat, but goes round some atoms.", "The cut breaks 6.8 La–O (2.49 to 2.56 Å) and 3.4 La–Cl (2.94 Å) bonds per nm², for the two new faces together.", "The slab is bare and stoichiometric. A learned potential (PET-OMat) chose its cut and starting positions, from which r²SCAN relaxed it, with its middle held. A reconstruction may have been missed.", "The remaining notes are on the crystal's structure and ground state.", "The gap in r²SCAN is typically 20 to 30% too narrow, by our tests."], "values": {"surface_energy_J_per_m2": 0.39, "ionisation_energy_eV": 8.17, "electron_affinity_eV": 3.31, "ionisation_energy_hse06_eV": 8.8, "electron_affinity_hse06_eV": 2.29, "gap_at_face_eV": 4.4, "filled_surface_states_above_valence_top_eV": 0.28, "empty_surface_states_below_conduction_bottom_eV": 0.17, "tensile_surface_stress_averaged_over_directions_N_per_m": 1.1, "outer_atoms_move_out_from_slab_middle_A": {"O": -0.32}}, "structure": {"cell": {"a": 6.779, "b": 8.196, "c": 8.654, "beta": 114.05}, "sites": [["La", "4e", 0.1185, 0.1939, 0.2284], ["S", "4e", 0.2763, 0.5823, 0.0647], ["Cl", "4e", 0.231, 0.0348, 0.9709], ["O", "4e", 0.1312, 0.6826, 0.1156], ["O", "4e", 0.1763, 0.5854, 0.8739], ["O", "4e", 0.2841, 0.089, 0.6175], ["O", "4e", 0.4921, 0.6529, 0.1274]], "relaxed_in": "r²SCAN", "starting_structure": "a calculated one from the Materials Project", "slab": {"atoms": 140, "thickness_A": 18.7, "surface_cell": {"a": 10.64, "b": 11.84, "gamma": 69.0}}}, "ground_state": {"method": "r²SCAN", "program": "dft", "energy_above_hull_meV_per_atom": 0, "magnetic_order": "none"}, "run_times": {"this_property": ["The learned potential PET-OMat, first guess at the structure, which DFT may not use (28 atoms): 8 s on 4 vCPUs (Intel Xeon).", "The learned potential PET-OMat, screening and relaxations of candidate slabs, 3 runs (at most 128 atoms): from 4.0 min (1 face) to 24 min (13 faces) on 16 vCPUs (AMD EPYC), summing to 33 min.", "r²SCAN relaxation in a fixed cell, 8 runs (cell with vacuum): from 28 s (56 atoms, 6 k-points, 9 steps) to 2.0 min (140 atoms, 4 k-points, 7 steps) on 16 vCPUs (AMD EPYC), summing to 7.0 min.", "r²SCAN single point, 11 runs (cell with vacuum): from 13 s (56 atoms, 4 k-points) to 43 s (140 atoms, 4 k-points) on 16 vCPUs (AMD EPYC), summing to 4.3 min.", "r²SCAN single point, 4 runs: from 19 s (28 atoms, 3×3×3 k-mesh) to 23 s (56 atoms, 4 k-points, cell with vacuum) on 4 vCPUs (AMD EPYC), summing to 86 s.", "r²SCAN single point with band energies, 4 runs (cell with vacuum): from 46 s (84 atoms, 9 k-points, bands at 16 k-points) to 2.6 min (140 atoms, 4 k-points, bands at 14 k-points) on 16 vCPUs, summing to 5.9 min.", "r²SCAN single point with band energies (28 atoms, 20 k-points, bands at 1 k-point): 13 s on 4 vCPUs (AMD EPYC).", "HSE06 single point with band energies (28 atoms, 20 k-points, bands at 4 k-points): 27 s on 16 vCPUs (AMD EPYC).", "HSE06 single point, 4 runs (4 k-points, cell with vacuum): from 38 s (56 atoms) to 2.9 min (84 atoms) on 16 vCPUs (AMD EPYC), summing to 5.4 min.", "Together these used 15 vCPU-hours.", "These runs were for 4 cuts of its faces together."]}}